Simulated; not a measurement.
{"material": "amorphous Dy₂Si₂O₇ on GaN", "family": "amorphous insulators on GaN and silicon carbide", "design": {"channel": "GaN", "host": "Dy", "guest": "Si", "share": 0.5, "nitrogen": 0}, "what": "one periodic stack of amorphous Dy₂Si₂O₇ and GaN(0001), with two interfaces", "formula": "Dy20Ga120H18N120O79Si20", "method": "Quenched from the melt with the learned potential PET-MAD, and partly relaxed in r²SCAN (our DFT code) with the channel's inner planes held. The barriers use this stack's line-up, HSE06 edges for the channel, and dielectric-dependent PBE0 edges for the vibrating glass. The channel is two mirrored halves, whose backs are capped with hydrogen and face each other across a gap.", "check_against_measurements": {"summary": "Barriers for holes were compared with 18 photoemission values from three groups, mostly of simple oxides on GaN. A change of insulator within one group's values was 0.63 eV off, against 1.03 eV for predicting no change, but among the metal oxides alone it was hardly better than predicting no change. Barriers for electrons failed the same check (1.6 eV off, no better than no change), and oxynitrides, the interface's own dipole and the other properties are unchecked.", "properties": {"barrier for holes": {"bar": "missed, with an error in a change of 0.63 eV, where 0.5 was allowed and predicting no change gives 1.03", "least_change_taken_as_resolved": "0.65 eV"}}, "failed": {"barrier for electrons": "an error in a change of 1.63 eV, against a bar of 0.50 and 1.60 for predicting no change"}}, "known_limit": "Against 12 measured cases on GaN and SiC, ten of this method's conduction edges were within about 0.8 eV, as often high as low. MgO's was about 3 eV too low, and that of an oxide of Al and Ti 1.5 eV too high. So a change in the barrier for electrons between insulators was no better than predicting none. Where our DFT code holds a lanthanide's 4f shell in the core, it uses pslibrary's PAW files with an added f projector. That projector was set by agreement with VASP, so a repeat in VASP isn't wholly independent.", "caveats": ["The learned potential treated Dy as Y. DFT has Dy with its 4f shell in the core, so the edges leave out any 4f levels.", "By our own rule, a cell is partly crystallised if its cations' strongest Bragg peak is over half a perfect crystal's. Glassy ones have 0.15 to 0.4 of it, and some lie between.", "The hybrid's gaps of these glasses can miss those of real films by about 2 eV either way. Silica's is 9.9 eV against a measured 8.9 (Afanas'ev and Stesmans, 2000), and MgO's barriers on GaN are 2.3 eV for holes and 0.1 for electrons, against a measured 1.2 and 2.8 (Supardan and colleagues, 2019)."], "against_photoemission": "This very pair wasn't compared. In the check's SiO₂ on GaN, the barrier for holes is within 0.1 eV of the median of 2 series of measurements (whose values span 1.2 eV). This design may miss by another amount.", "quench_ps": 13.8, "partly_crystallised": false, "strongest_bragg_peak_of_the_cations": 0.228, "barriers_ev": {"electrons": 3.246, "holes": 0.859}, "r2scan_gap_at_one_k_point_ev": 1.493, "largest_force_left_ev_angstrom": 0.166, "structure_from_learned_potential": {"lattice_angstrom": [[9.567, 5.524, 0.0], [-9.567, 5.524, 0.0], [0.0, 0.0, 46.751]], "sites_fractional": [["Ga", 0.0073, 0.5107, 0.5985], ["Ga", 0.1673, 0.8363, 0.5953], ["Ga", 0.9966, 0.9971, 0.598], ["Ga", 0.1683, 0.3366, 0.5928], ["Ga", 0.3364, 0.6759, 0.6012], ["Ga", 0.3322, 0.1641, 0.5985], ["Ga", 0.5004, 0.5038, 0.6022], ["Ga", 0.6712, 0.835, 0.6035], ["Ga", 0.5079, 0.0053, 0.6035], ["Ga", 0.6639, 0.3364, 0.5983], ["Ga", 0.8343, 0.6623, 0.6041], ["Ga", 0.829, 0.1727, 0.603], ["N", 0.1725, 0.6721, 0.5846], ["N", 0.3402, 0.0022, 0.5862], ["N", 0.1658, 0.1675, 0.5859], ["N", 0.334, 0.5067, 0.5871], ["N", 0.5055, 0.8376, 0.5881], ["N", 0.4933, 0.3351, 0.5862], ["N", 0.6691, 0.6669, 0.5881], ["N", 0.8335, 0.007, 0.5881], ["N", 0.6664, 0.1696, 0.5862], ["N", 0.8362, 0.4995, 0.5857], ["N", 0.9965, 0.8307, 0.5854], ["N", 0.9995, 0.3357, 0.5877], ["Ga", 0.1679, 0.6669, 0.5434], ["Ga", 0.3362, 0.0007, 0.5443], ["Ga", 0.1666, 0.1652, 0.5434], ["Ga", 0.3362, 0.5034, 0.5442], ["Ga", 0.5017, 0.8348, 0.5458], ["Ga", 0.4994, 0.3343, 0.5445], ["Ga", 0.668, 0.6672, 0.546], ["Ga", 0.8318, 0.0006, 0.5455], ["Ga", 0.6661, 0.1664, 0.5449], ["Ga", 0.8334, 0.5008, 0.5445], ["Ga", 0.9978, 0.8313, 0.5441], ["Ga", 0.9971, 0.3328, 0.5442], ["N", 0.0, 0.5, 0.5309], ["N", 0.1667, 0.8333, 0.5309], ["N", 0.0, 0.0, 0.5309], ["N", 0.1667, 0.3333, 0.5309], ["N", 0.3333, 0.6667, 0.5309], ["N", 0.3333, 0.1667, 0.5309], ["N", 0.5, 0.5, 0.5309], ["N", 0.6667, 0.8333, 0.5309], ["N", 0.5, 0.0, 0.5309], ["N", 0.6667, 0.3333, 0.5309], ["N", 0.8333, 0.6667, 0.5309], ["N", 0.8333, 0.1667, 0.5309], ["Ga", 0.0, 0.5, 0.489], ["Ga", 0.1667, 0.8333, 0.489], ["Ga", 0.0, 0.0, 0.489], ["Ga", 0.1667, 0.3333, 0.489], ["Ga", 0.3333, 0.6667, 0.489], ["Ga", 0.3333, 0.1667, 0.489], ["Ga", 0.5, 0.5, 0.489], ["Ga", 0.6667, 0.8333, 0.489], ["Ga", 0.5, 0.0, 0.489], ["Ga", 0.6667, 0.3333, 0.489], ["Ga", 0.8333, 0.6667, 0.489], ["Ga", 0.8333, 0.1667, 0.489], ["N", 0.1667, 0.6667, 0.4753], ["N", 0.3333, 1.0, 0.4753], ["N", 0.1667, 0.1667, 0.4753], ["N", 0.3333, 0.5, 0.4753], ["N", 0.5, 0.8333, 0.4753], ["N", 0.5, 0.3333, 0.4753], ["N", 0.6667, 0.6667, 0.4753], ["N", 0.8333, 1.0, 0.4753], ["N", 0.6667, 0.1667, 0.4753], ["N", 0.8333, 0.5, 0.4753], ["N", 0.0, 0.8333, 0.4753], ["N", 1.0, 0.3333, 0.4753], ["Ga", 0.1667, 0.6667, 0.4335], ["Ga", 0.3333, 1.0, 0.4335], ["Ga", 0.1667, 0.1667, 0.4335], ["Ga", 0.3333, 0.5, 0.4335], ["Ga", 0.5, 0.8333, 0.4335], ["Ga", 0.5, 0.3333, 0.4335], ["Ga", 0.6667, 0.6667, 0.4335], ["Ga", 0.8333, 1.0, 0.4335], ["Ga", 0.6667, 0.1667, 0.4335], ["Ga", 0.8333, 0.5, 0.4335], ["Ga", 0.0, 0.8333, 0.4335], ["Ga", 1.0, 0.3333, 0.4335], ["N", 0.0, 0.5, 0.4198], ["N", 0.1667, 0.8333, 0.4198], ["N", 0.0, 0.0, 0.4198], ["N", 0.1667, 0.3333, 0.4198], ["N", 0.3333, 0.6667, 0.4198], ["N", 0.3333, 0.1667, 0.4198], ["N", 0.5, 0.5, 0.4198], ["N", 0.6667, 0.8333, 0.4198], ["N", 0.5, 0.0, 0.4198], ["N", 0.6667, 0.3333, 0.4198], ["N", 0.8333, 0.6667, 0.4198], ["N", 0.8333, 0.1667, 0.4198], ["Ga", 0.0, 0.5, 0.3779], ["Ga", 0.1667, 0.8333, 0.3779], ["Ga", 0.0, 0.0, 0.3779], ["Ga", 0.1667, 0.3333, 0.3779], ["Ga", 0.3333, 0.6667, 0.3779], ["Ga", 0.3333, 0.1667, 0.3779], ["Ga", 0.5, 0.5, 0.3779], ["Ga", 0.6667, 0.8333, 0.3779], ["Ga", 0.5, 0.0, 0.3779], ["Ga", 0.6667, 0.3333, 0.3779], ["Ga", 0.8333, 0.6667, 0.3779], ["Ga", 0.8333, 0.1667, 0.3779], ["N", 0.1667, 0.6667, 0.3642], ["N", 0.3333, 1.0, 0.3642], ["N", 0.1667, 0.1667, 0.3642], ["N", 0.3333, 0.5, 0.3642], ["N", 0.5, 0.8333, 0.3642], ["N", 0.5, 0.3333, 0.3642], ["N", 0.6667, 0.6667, 0.3642], ["N", 0.8333, 1.0, 0.3642], ["N", 0.6667, 0.1667, 0.3642], ["N", 0.8333, 0.5, 0.3642], ["N", 0.0, 0.8333, 0.3642], ["N", 1.0, 0.3333, 0.3642], ["H", 0.3333, 1.0, 0.3424], ["H", 0.1667, 0.1667, 0.3424], ["H", 0.3333, 0.5, 0.3424], ["H", 0.5, 0.8333, 0.3424], ["H", 0.6667, 0.6667, 0.3424], ["H", 0.6667, 0.1667, 0.3424], ["H", 0.8333, 0.5, 0.3424], ["H", 0.0, 0.8333, 0.3424], ["H", 1.0, 0.3333, 0.3424], ["Ga", 0.9983, 0.5018, 0.9997], ["Ga", 0.1655, 0.841, 0.9991], ["Ga", 0.9974, 0.9957, 0.9995], ["Ga", 0.1676, 0.3378, 0.9984], ["Ga", 0.3286, 0.6645, 0.0039], ["Ga", 0.3327, 0.17, 0.9998], ["Ga", 0.5028, 0.5015, 0.998], ["Ga", 0.6583, 0.8258, 0.0015], ["Ga", 0.496, 0.9965, 0.0031], ["Ga", 0.6652, 0.3309, 0.9979], ["Ga", 0.8354, 0.6723, 0.0004], ["Ga", 0.8363, 0.163, 0.9983], ["N", 0.1644, 0.6722, 0.0137], ["N", 0.3337, 0.0044, 0.0141], ["N", 0.1635, 0.1688, 0.0127], ["N", 0.3351, 0.5, 0.0137], ["N", 0.4957, 0.8304, 0.0159], ["N", 0.5001, 0.3334, 0.013], ["N", 0.6639, 0.6645, 0.0147], ["N", 0.8298, 0.9944, 0.0124], ["N", 0.6694, 0.1641, 0.0125], ["N", 0.8306, 0.4995, 0.0124], ["N", 0.0031, 0.8378, 0.0153], ["N", 0.9976, 0.332, 0.0128], ["Ga", 0.1657, 0.668, 0.0556], ["Ga", 0.3325, 0.0005, 0.0557], ["Ga", 0.1663, 0.1671, 0.0549], ["Ga", 0.3343, 0.4991, 0.0555], ["Ga", 0.4999, 0.8329, 0.0569], ["Ga", 0.5003, 0.3336, 0.0548], ["Ga", 0.666, 0.6657, 0.0556], ["Ga", 0.8334, 0.9994, 0.0551], ["Ga", 0.6681, 0.1673, 0.055], ["Ga", 0.8327, 0.4999, 0.0547], ["Ga", 0.0006, 0.8342, 0.056], ["Ga", 0.9999, 0.333, 0.0549], ["N", 0.0, 0.5, 0.0692], ["N", 0.1667, 0.8333, 0.0692], ["N", 0.0, 0.0, 0.0692], ["N", 0.1667, 0.3333, 0.0692], ["N", 0.3333, 0.6667, 0.0692], ["N", 0.3333, 0.1667, 0.0692], ["N", 0.5, 0.5, 0.0692], ["N", 0.6667, 0.8333, 0.0692], ["N", 0.5, 0.0, 0.0692], ["N", 0.6667, 0.3333, 0.0692], ["N", 0.8333, 0.6667, 0.0692], ["N", 0.8333, 0.1667, 0.0692], ["Ga", 0.0, 0.5, 0.1111], ["Ga", 0.1667, 0.8333, 0.1111], ["Ga", 0.0, 0.0, 0.1111], ["Ga", 0.1667, 0.3333, 0.1111], ["Ga", 0.3333, 0.6667, 0.1111], ["Ga", 0.3333, 0.1667, 0.1111], ["Ga", 0.5, 0.5, 0.1111], ["Ga", 0.6667, 0.8333, 0.1111], ["Ga", 0.5, 0.0, 0.1111], ["Ga", 0.6667, 0.3333, 0.1111], ["Ga", 0.8333, 0.6667, 0.1111], ["Ga", 0.8333, 0.1667, 0.1111], ["N", 0.1667, 0.6667, 0.1248], ["N", 0.3333, 1.0, 0.1248], ["N", 0.1667, 0.1667, 0.1248], ["N", 0.3333, 0.5, 0.1248], ["N", 0.5, 0.8333, 0.1248], ["N", 0.5, 0.3333, 0.1248], ["N", 0.6667, 0.6667, 0.1248], ["N", 0.8333, 1.0, 0.1248], ["N", 0.6667, 0.1667, 0.1248], ["N", 0.8333, 0.5, 0.1248], ["N", 0.0, 0.8333, 0.1248], ["N", 1.0, 0.3333, 0.1248], ["Ga", 0.1667, 0.6667, 0.1667], ["Ga", 0.3333, 1.0, 0.1667], ["Ga", 0.1667, 0.1667, 0.1667], ["Ga", 0.3333, 0.5, 0.1667], ["Ga", 0.5, 0.8333, 0.1667], ["Ga", 0.5, 0.3333, 0.1667], ["Ga", 0.6667, 0.6667, 0.1667], ["Ga", 0.8333, 1.0, 0.1667], ["Ga", 0.6667, 0.1667, 0.1667], ["Ga", 0.8333, 0.5, 0.1667], ["Ga", 0.0, 0.8333, 0.1667], ["Ga", 1.0, 0.3333, 0.1667], ["N", 0.0, 0.5, 0.1803], ["N", 0.1667, 0.8333, 0.1803], ["N", 0.0, 0.0, 0.1803], ["N", 0.1667, 0.3333, 0.1803], ["N", 0.3333, 0.6667, 0.1803], ["N", 0.3333, 0.1667, 0.1803], ["N", 0.5, 0.5, 0.1803], ["N", 0.6667, 0.8333, 0.1803], ["N", 0.5, 0.0, 0.1803], ["N", 0.6667, 0.3333, 0.1803], ["N", 0.8333, 0.6667, 0.1803], ["N", 0.8333, 0.1667, 0.1803], ["Ga", 0.0, 0.5, 0.2222], ["Ga", 0.1667, 0.8333, 0.2222], ["Ga", 0.0, 0.0, 0.2222], ["Ga", 0.1667, 0.3333, 0.2222], ["Ga", 0.3333, 0.6667, 0.2222], ["Ga", 0.3333, 0.1667, 0.2222], ["Ga", 0.5, 0.5, 0.2222], ["Ga", 0.6667, 0.8333, 0.2222], ["Ga", 0.5, 0.0, 0.2222], ["Ga", 0.6667, 0.3333, 0.2222], ["Ga", 0.8333, 0.6667, 0.2222], ["Ga", 0.8333, 0.1667, 0.2222], ["N", 0.1667, 0.6667, 0.2359], ["N", 0.3333, 1.0, 0.2359], ["N", 0.1667, 0.1667, 0.2359], ["N", 0.3333, 0.5, 0.2359], ["N", 0.5, 0.8333, 0.2359], ["N", 0.5, 0.3333, 0.2359], ["N", 0.6667, 0.6667, 0.2359], ["N", 0.8333, 1.0, 0.2359], ["N", 0.6667, 0.1667, 0.2359], ["N", 0.8333, 0.5, 0.2359], ["N", 0.0, 0.8333, 0.2359], ["N", 1.0, 0.3333, 0.2359], ["H", 0.3333, 1.0, 0.2577], ["H", 0.1667, 0.1667, 0.2577], ["H", 0.3333, 0.5, 0.2577], ["H", 0.5, 0.8333, 0.2577], ["H", 0.6667, 0.6667, 0.2577], ["H", 0.6667, 0.1667, 0.2577], ["H", 0.8333, 0.5, 0.2577], ["H", 0.0, 0.8333, 0.2577], ["H", 1.0, 0.3333, 0.2577], ["Dy", 0.0381, 0.0896, 0.7715], ["O", 0.5185, 0.2289, 0.8208], ["Si", 0.0883, 0.3034, 0.7068], ["Si", 0.3681, 0.719, 0.7391], ["O", 0.948, 0.8531, 0.7797], ["O", 0.5698, 0.0427, 0.7993], ["Dy", 0.2418, 0.9421, 0.7188], ["Dy", 0.8998, 0.7225, 0.8221], ["Dy", 0.3926, 0.841, 0.8097], ["O", 0.0153, 0.7885, 0.7311], ["O", 0.1764, 0.0267, 0.9122], ["O", 0.4799, 0.5068, 0.834], ["O", 0.7522, 0.7403, 0.6902], ["O", 0.4726, 0.8117, 0.7648], ["O", 0.6866, 0.8347, 0.6421], ["O", 0.5919, 0.7916, 0.963], ["Si", 0.2081, 0.5867, 0.881], ["O", 0.3505, 0.5733, 0.8749], ["O", 0.5678, 0.4909, 0.6968], ["O", 0.5281, 0.5053, 0.9594], ["O", 0.1767, 0.8442, 0.6365], ["O", 0.6437, 0.3499, 0.6363], ["O", 0.6642, 0.2348, 0.6829], ["O", 0.2461, 0.5813, 0.8046], ["O", 0.168, 0.5313, 0.9142], ["O", 0.7148, 0.7081, 0.8099], ["Si", 0.9118, 0.2808, 0.7594], ["O", 0.4449, 0.3137, 0.7522], ["Dy", 0.5087, 0.3356, 0.9313], ["O", 0.0541, 0.5516, 0.6375], ["O", 0.5408, 0.0273, 0.6424], ["Si", 0.1588, 0.9809, 0.6499], ["O", 0.5299, 0.7696, 0.8308], ["Si", 0.1781, 0.9878, 0.8273], ["O", 0.8137, 0.2068, 0.6418], ["Si", 0.1671, 0.5168, 0.9482], ["Dy", 0.0928, 0.1082, 0.8749], ["O", 0.4653, 0.4943, 0.641], ["Dy", 0.8426, 0.4487, 0.6607], ["O", 0.8564, 0.7389, 0.9651], ["Si", 0.3849, 0.4558, 0.8631], ["O", 0.4956, 0.9973, 0.8514], ["O", 0.4904, 0.4297, 0.8835], ["Dy", 0.5967, 0.2468, 0.7278], ["O", 0.4751, 0.9482, 0.9641], ["Dy", 0.4074, 0.3087, 0.8004], ["O", 0.0087, 0.1839, 0.9109], ["O", 0.1929, 0.858, 0.8162], ["O", 0.023, 0.1794, 0.6842], ["Dy", 0.0837, 0.3518, 0.823], ["O", 0.1838, 0.39, 0.9604], ["O", 0.0151, 0.2446, 0.739], ["Dy", 0.0369, 0.5885, 0.725], ["Dy", 0.609, 0.8741, 0.877], ["Dy", 0.7054, 0.7016, 0.9359], ["O", 0.2042, 0.1062, 0.8033], ["Dy", 0.6356, 0.9676, 0.7344], ["O", 0.0603, 0.4304, 0.6996], ["Si", 0.4644, 0.8076, 0.9497], ["O", 0.4886, 0.1463, 0.9112], ["O", 0.6586, 0.7019, 0.8851], ["O", 0.7691, 0.5705, 0.8555], ["O", 0.1948, 0.1032, 0.7409], ["O", 0.4684, 0.7507, 0.7112], ["Dy", 0.6332, 0.1141, 0.935], ["Si", 0.6753, 0.1134, 0.6636], ["Si", 0.3196, 0.2499, 0.7279], ["O", 0.7456, 0.2325, 0.8412], ["O", 0.2495, 0.7455, 0.8765], ["Si", 0.5563, 0.655, 0.815], ["O", 0.8167, 0.523, 0.7036], ["Si", 0.1799, 0.6987, 0.652], ["O", 0.2986, 0.1258, 0.6385], ["O", 0.2844, 0.5528, 0.7479], ["O", 0.6445, 0.2922, 0.9595], ["Si", 0.8937, 0.8066, 0.7471], ["O", 0.9668, 0.1716, 0.8505], ["O", 0.7053, 0.5206, 0.9121], ["O", 0.7143, 0.0827, 0.896], ["O", 0.036, 0.5212, 0.9615], ["O", 0.87, 0.9362, 0.7356], ["O", 0.8524, 0.6293, 0.6407], ["O", 0.7561, 0.1941, 0.7453], ["O", 0.0329, 0.0461, 0.9579], ["Si", 0.9196, 0.073, 0.9357], ["O", 0.2449, 0.7577, 0.7379], ["Si", 0.3039, 0.518, 0.7806], ["O", 0.2549, 0.3392, 0.7128], ["Dy", 0.4765, 0.3213, 0.6634], ["O", 0.9328, 0.2125, 0.7886], ["O", 0.2439, 0.3179, 0.8537], ["Si", 0.7247, 0.6025, 0.7081], ["O", 0.4716, 0.5762, 0.7853], ["O", 0.1562, 0.7164, 0.6845], ["O", 0.0207, 0.9793, 0.6365], ["O", 0.3904, 0.1977, 0.7032], ["O", 0.9581, 0.4427, 0.7612], ["Dy", 0.8793, 0.2628, 0.8765], ["Dy", 0.8857, 0.964, 0.6779], ["O", 0.4817, 0.843, 0.9163], ["Si", 0.5915, 0.1351, 0.828], ["O", 0.3167, 0.6679, 0.9605], ["Dy", 0.5396, 0.6791, 0.6718], ["O", 0.0774, 0.4717, 0.8619], ["O", 0.3117, 0.1713, 0.9595], ["O", 0.3231, 0.7037, 0.6406], ["O", 0.8157, 0.9242, 0.9218], ["O", 0.8401, 0.1313, 0.9578], ["O", 0.4798, 0.0303, 0.7275], ["O", 0.2258, 0.3496, 0.7869], ["O", 0.7057, 0.0167, 0.6861], ["O", 0.2654, 0.0675, 0.856], ["Dy", 0.339, 0.972, 0.886], ["O", 0.1278, 0.966, 0.6827], ["Si", 0.1739, 0.0294, 0.9465], ["Si", 0.6686, 0.5591, 0.881], ["O", 0.7495, 0.6529, 0.7418], ["O", 0.0174, 0.9266, 0.8407], ["O", 0.1674, 0.8961, 0.9617]]}, "structure_after_r2scan": {"lattice_angstrom": [[9.567, 5.524, 0.0], [-9.567, 5.524, 0.0], [0.0, 0.0, 46.751]], "sites_fractional": [["Ga", 0.007, 0.5102, 0.5993], ["Ga", 0.1669, 0.8357, 0.5956], ["Ga", 0.9953, 0.9958, 0.5983], ["Ga", 0.1675, 0.3353, 0.5939], ["Ga", 0.3359, 0.6748, 0.6007], ["Ga", 0.3308, 0.1622, 0.5992], ["Ga", 0.5005, 0.5041, 0.6033], ["Ga", 0.6727, 0.8354, 0.6025], ["Ga", 0.5082, 0.0039, 0.6037], ["Ga", 0.6617, 0.3345, 0.599], ["Ga", 0.8335, 0.6611, 0.604], ["Ga", 0.8286, 0.1705, 0.6029], ["N", 0.1716, 0.6714, 0.5847], ["N", 0.3401, 0.0014, 0.5864], ["N", 0.1651, 0.1665, 0.5861], ["N", 0.3337, 0.5054, 0.5873], ["N", 0.505, 0.8365, 0.5877], ["N", 0.4915, 0.3344, 0.5867], ["N", 0.6683, 0.6656, 0.5879], ["N", 0.8345, 0.0069, 0.5874], ["N", 0.6656, 0.1685, 0.5864], ["N", 0.8352, 0.4971, 0.586], ["N", 0.9967, 0.83, 0.5853], ["N", 0.9995, 0.3358, 0.5879], ["Ga", 0.1676, 0.6668, 0.5436], ["Ga", 0.3363, 0.0008, 0.5446], ["Ga", 0.1666, 0.1653, 0.5438], ["Ga", 0.3361, 0.5029, 0.5446], ["Ga", 0.5016, 0.835, 0.5458], ["Ga", 0.4991, 0.3344, 0.545], ["Ga", 0.6676, 0.6667, 0.5461], ["Ga", 0.8322, 0.0009, 0.5453], ["Ga", 0.6659, 0.1665, 0.5452], ["Ga", 0.8332, 0.5003, 0.5449], ["Ga", 0.9977, 0.8312, 0.5442], ["Ga", 0.9972, 0.333, 0.5446], ["N", 0.0, 0.5, 0.5309], ["N", 0.1667, 0.8333, 0.5309], ["N", 0.0, 0.0, 0.5309], ["N", 0.1667, 0.3333, 0.5309], ["N", 0.3333, 0.6667, 0.5309], ["N", 0.3333, 0.1667, 0.5309], ["N", 0.5, 0.5, 0.5309], ["N", 0.6667, 0.8333, 0.5309], ["N", 0.5, 0.0, 0.5309], ["N", 0.6667, 0.3333, 0.5309], ["N", 0.8333, 0.6667, 0.5309], ["N", 0.8333, 0.1667, 0.5309], ["Ga", 0.0, 0.5, 0.489], ["Ga", 0.1667, 0.8333, 0.489], ["Ga", 0.0, 0.0, 0.489], ["Ga", 0.1667, 0.3333, 0.489], ["Ga", 0.3333, 0.6667, 0.489], ["Ga", 0.3333, 0.1667, 0.489], ["Ga", 0.5, 0.5, 0.489], ["Ga", 0.6667, 0.8333, 0.489], ["Ga", 0.5, 0.0, 0.489], ["Ga", 0.6667, 0.3333, 0.489], ["Ga", 0.8333, 0.6667, 0.489], ["Ga", 0.8333, 0.1667, 0.489], ["N", 0.1667, 0.6667, 0.4753], ["N", 0.3333, 1.0, 0.4753], ["N", 0.1667, 0.1667, 0.4753], ["N", 0.3333, 0.5, 0.4753], ["N", 0.5, 0.8333, 0.4753], ["N", 0.5, 0.3333, 0.4753], ["N", 0.6667, 0.6667, 0.4753], ["N", 0.8333, 1.0, 0.4753], ["N", 0.6667, 0.1667, 0.4753], ["N", 0.8333, 0.5, 0.4753], ["N", 0.0, 0.8333, 0.4753], ["N", 1.0, 0.3333, 0.4753], ["Ga", 0.1667, 0.6667, 0.4335], ["Ga", 0.3333, 1.0, 0.4335], ["Ga", 0.1667, 0.1667, 0.4335], ["Ga", 0.3333, 0.5, 0.4335], ["Ga", 0.5, 0.8333, 0.4335], ["Ga", 0.5, 0.3333, 0.4335], ["Ga", 0.6667, 0.6667, 0.4335], ["Ga", 0.8333, 1.0, 0.4335], ["Ga", 0.6667, 0.1667, 0.4335], ["Ga", 0.8333, 0.5, 0.4335], ["Ga", 0.0, 0.8333, 0.4335], ["Ga", 1.0, 0.3333, 0.4335], ["N", 0.0, 0.5, 0.4198], ["N", 0.1667, 0.8333, 0.4198], ["N", 0.0, 0.0, 0.4198], ["N", 0.1667, 0.3333, 0.4198], ["N", 0.3333, 0.6667, 0.4198], ["N", 0.3333, 0.1667, 0.4198], ["N", 0.5, 0.5, 0.4198], ["N", 0.6667, 0.8333, 0.4198], ["N", 0.5, 0.0, 0.4198], ["N", 0.6667, 0.3333, 0.4198], ["N", 0.8333, 0.6667, 0.4198], ["N", 0.8333, 0.1667, 0.4198], ["Ga", 0.0, 0.5, 0.3779], ["Ga", 0.1667, 0.8333, 0.3779], ["Ga", 0.0, 0.0, 0.3779], ["Ga", 0.1667, 0.3333, 0.3779], ["Ga", 0.3333, 0.6667, 0.3779], ["Ga", 0.3333, 0.1667, 0.3779], ["Ga", 0.5, 0.5, 0.3779], ["Ga", 0.6667, 0.8333, 0.3779], ["Ga", 0.5, 0.0, 0.3779], ["Ga", 0.6667, 0.3333, 0.3779], ["Ga", 0.8333, 0.6667, 0.3779], ["Ga", 0.8333, 0.1667, 0.3779], ["N", 0.1667, 0.6667, 0.3642], ["N", 0.3333, 1.0, 0.3642], ["N", 0.1667, 0.1667, 0.3642], ["N", 0.3333, 0.5, 0.3642], ["N", 0.5, 0.8333, 0.3642], ["N", 0.5, 0.3333, 0.3642], ["N", 0.6667, 0.6667, 0.3642], ["N", 0.8333, 1.0, 0.3642], ["N", 0.6667, 0.1667, 0.3642], ["N", 0.8333, 0.5, 0.3642], ["N", 0.0, 0.8333, 0.3642], ["N", 1.0, 0.3333, 0.3642], ["H", 0.3333, 1.0, 0.3424], ["H", 0.1667, 0.1667, 0.3424], ["H", 0.3333, 0.5, 0.3424], ["H", 0.5, 0.8333, 0.3424], ["H", 0.6667, 0.6667, 0.3424], ["H", 0.6667, 0.1667, 0.3424], ["H", 0.8333, 0.5, 0.3424], ["H", 0.0, 0.8333, 0.3424], ["H", 1.0, 0.3333, 0.3424], ["Ga", 0.9987, 0.5005, 0.9994], ["Ga", 0.1662, 0.8403, 0.9992], ["Ga", 0.9987, 0.9951, 0.9994], ["Ga", 0.1683, 0.3367, 0.9983], ["Ga", 0.3286, 0.6629, 0.0042], ["Ga", 0.3339, 0.1692, 0.9996], ["Ga", 0.5042, 0.4999, 0.9977], ["Ga", 0.6587, 0.8245, 0.0015], ["Ga", 0.497, 0.9958, 0.0032], ["Ga", 0.6659, 0.3278, 0.997], ["Ga", 0.8358, 0.6711, 0.0002], ["Ga", 0.8372, 0.1622, 0.998], ["N", 0.1644, 0.671, 0.0137], ["N", 0.3347, 0.0038, 0.0141], ["N", 0.1648, 0.1682, 0.0127], ["N", 0.336, 0.4988, 0.0136], ["N", 0.496, 0.8291, 0.016], ["N", 0.5019, 0.3319, 0.0127], ["N", 0.6645, 0.6636, 0.0146], ["N", 0.8308, 0.9937, 0.0123], ["N", 0.6705, 0.1627, 0.0125], ["N", 0.8308, 0.4976, 0.012], ["N", 0.0038, 0.8372, 0.0153], ["N", 0.9984, 0.3311, 0.0128], ["Ga", 0.1654, 0.6679, 0.0556], ["Ga", 0.3326, 0.0006, 0.0556], ["Ga", 0.1665, 0.1672, 0.0548], ["Ga", 0.3344, 0.4988, 0.0554], ["Ga", 0.4999, 0.8329, 0.0569], ["Ga", 0.5006, 0.3334, 0.0546], ["Ga", 0.666, 0.6655, 0.0556], ["Ga", 0.8335, 0.9994, 0.0549], ["Ga", 0.6683, 0.1674, 0.0548], ["Ga", 0.8325, 0.4995, 0.0544], ["Ga", 0.0006, 0.8341, 0.0559], ["Ga", 0.9999, 0.3328, 0.0548], ["N", 0.0, 0.5, 0.0692], ["N", 0.1667, 0.8333, 0.0692], ["N", 0.0, 0.0, 0.0692], ["N", 0.1667, 0.3333, 0.0692], ["N", 0.3333, 0.6667, 0.0692], ["N", 0.3333, 0.1667, 0.0692], ["N", 0.5, 0.5, 0.0692], ["N", 0.6667, 0.8333, 0.0692], ["N", 0.5, 0.0, 0.0692], ["N", 0.6667, 0.3333, 0.0692], ["N", 0.8333, 0.6667, 0.0692], ["N", 0.8333, 0.1667, 0.0692], ["Ga", 0.0, 0.5, 0.1111], ["Ga", 0.1667, 0.8333, 0.1111], ["Ga", 0.0, 0.0, 0.1111], ["Ga", 0.1667, 0.3333, 0.1111], ["Ga", 0.3333, 0.6667, 0.1111], ["Ga", 0.3333, 0.1667, 0.1111], ["Ga", 0.5, 0.5, 0.1111], ["Ga", 0.6667, 0.8333, 0.1111], ["Ga", 0.5, 0.0, 0.1111], ["Ga", 0.6667, 0.3333, 0.1111], ["Ga", 0.8333, 0.6667, 0.1111], ["Ga", 0.8333, 0.1667, 0.1111], ["N", 0.1667, 0.6667, 0.1248], ["N", 0.3333, 1.0, 0.1248], ["N", 0.1667, 0.1667, 0.1248], ["N", 0.3333, 0.5, 0.1248], ["N", 0.5, 0.8333, 0.1248], ["N", 0.5, 0.3333, 0.1248], ["N", 0.6667, 0.6667, 0.1248], ["N", 0.8333, 1.0, 0.1248], ["N", 0.6667, 0.1667, 0.1248], ["N", 0.8333, 0.5, 0.1248], ["N", 0.0, 0.8333, 0.1248], ["N", 1.0, 0.3333, 0.1248], ["Ga", 0.1667, 0.6667, 0.1667], ["Ga", 0.3333, 1.0, 0.1667], ["Ga", 0.1667, 0.1667, 0.1667], ["Ga", 0.3333, 0.5, 0.1667], ["Ga", 0.5, 0.8333, 0.1667], ["Ga", 0.5, 0.3333, 0.1667], ["Ga", 0.6667, 0.6667, 0.1667], ["Ga", 0.8333, 1.0, 0.1667], ["Ga", 0.6667, 0.1667, 0.1667], ["Ga", 0.8333, 0.5, 0.1667], ["Ga", 0.0, 0.8333, 0.1667], ["Ga", 1.0, 0.3333, 0.1667], ["N", 0.0, 0.5, 0.1803], ["N", 0.1667, 0.8333, 0.1803], ["N", 0.0, 0.0, 0.1803], ["N", 0.1667, 0.3333, 0.1803], ["N", 0.3333, 0.6667, 0.1803], ["N", 0.3333, 0.1667, 0.1803], ["N", 0.5, 0.5, 0.1803], ["N", 0.6667, 0.8333, 0.1803], ["N", 0.5, 0.0, 0.1803], ["N", 0.6667, 0.3333, 0.1803], ["N", 0.8333, 0.6667, 0.1803], ["N", 0.8333, 0.1667, 0.1803], ["Ga", 0.0, 0.5, 0.2222], ["Ga", 0.1667, 0.8333, 0.2222], ["Ga", 0.0, 0.0, 0.2222], ["Ga", 0.1667, 0.3333, 0.2222], ["Ga", 0.3333, 0.6667, 0.2222], ["Ga", 0.3333, 0.1667, 0.2222], ["Ga", 0.5, 0.5, 0.2222], ["Ga", 0.6667, 0.8333, 0.2222], ["Ga", 0.5, 0.0, 0.2222], ["Ga", 0.6667, 0.3333, 0.2222], ["Ga", 0.8333, 0.6667, 0.2222], ["Ga", 0.8333, 0.1667, 0.2222], ["N", 0.1667, 0.6667, 0.2359], ["N", 0.3333, 1.0, 0.2359], ["N", 0.1667, 0.1667, 0.2359], ["N", 0.3333, 0.5, 0.2359], ["N", 0.5, 0.8333, 0.2359], ["N", 0.5, 0.3333, 0.2359], ["N", 0.6667, 0.6667, 0.2359], ["N", 0.8333, 1.0, 0.2359], ["N", 0.6667, 0.1667, 0.2359], ["N", 0.8333, 0.5, 0.2359], ["N", 0.0, 0.8333, 0.2359], ["N", 1.0, 0.3333, 0.2359], ["H", 0.3333, 1.0, 0.2577], ["H", 0.1667, 0.1667, 0.2577], ["H", 0.3333, 0.5, 0.2577], ["H", 0.5, 0.8333, 0.2577], ["H", 0.6667, 0.6667, 0.2577], ["H", 0.6667, 0.1667, 0.2577], ["H", 0.8333, 0.5, 0.2577], ["H", 0.0, 0.8333, 0.2577], ["H", 1.0, 0.3333, 0.2577], ["Dy", 0.0327, 0.0799, 0.7705], ["O", 0.512, 0.2151, 0.8185], ["Si", 0.0844, 0.2924, 0.7054], ["Si", 0.3672, 0.7101, 0.7388], ["O", 0.9389, 0.847, 0.7785], ["O", 0.5636, 0.0268, 0.7974], ["Dy", 0.2413, 0.9307, 0.7177], ["Dy", 0.8913, 0.7129, 0.8205], ["Dy", 0.381, 0.8268, 0.8076], ["O", 0.0227, 0.7793, 0.7321], ["O", 0.1786, 0.0243, 0.912], ["O", 0.4739, 0.4926, 0.8327], ["O", 0.7184, 0.7084, 0.6886], ["O", 0.4741, 0.7983, 0.7644], ["O", 0.6933, 0.8441, 0.6407], ["O", 0.589, 0.7854, 0.9633], ["Si", 0.2101, 0.5766, 0.8802], ["O", 0.3497, 0.5581, 0.8749], ["O", 0.5879, 0.4388, 0.701], ["O", 0.531, 0.5, 0.9593], ["O", 0.1752, 0.8412, 0.6367], ["O", 0.6343, 0.3414, 0.6369], ["O", 0.6691, 0.2263, 0.6827], ["O", 0.2395, 0.5683, 0.8026], ["O", 0.1732, 0.5344, 0.9141], ["O", 0.7054, 0.6972, 0.8081], ["Si", 0.9085, 0.2733, 0.7583], ["O", 0.4338, 0.2968, 0.7513], ["Dy", 0.5148, 0.3315, 0.9308], ["O", 0.0541, 0.5526, 0.6384], ["O", 0.5394, 0.0176, 0.6426], ["Si", 0.1528, 0.9757, 0.6502], ["O", 0.513, 0.7501, 0.8289], ["Si", 0.1696, 0.976, 0.8263], ["O", 0.8121, 0.2003, 0.6415], ["Si", 0.1661, 0.5137, 0.9479], ["Dy", 0.0863, 0.0962, 0.8741], ["O", 0.4666, 0.5011, 0.6423], ["Dy", 0.8369, 0.4406, 0.6605], ["O", 0.8567, 0.7367, 0.9651], ["Si", 0.3819, 0.4406, 0.8621], ["O", 0.4857, 0.9854, 0.8491], ["O", 0.4909, 0.4209, 0.8826], ["Dy", 0.5917, 0.2463, 0.7261], ["O", 0.4767, 0.9455, 0.9644], ["Dy", 0.3986, 0.2956, 0.799], ["O", 0.0056, 0.1783, 0.9101], ["O", 0.1851, 0.8472, 0.815], ["O", 0.0199, 0.1684, 0.6826], ["Dy", 0.0789, 0.341, 0.8218], ["O", 0.1828, 0.387, 0.9602], ["O", 0.0066, 0.2321, 0.7371], ["Dy", 0.0438, 0.5811, 0.7246], ["Dy", 0.5729, 0.847, 0.8746], ["Dy", 0.7049, 0.6994, 0.9357], ["O", 0.1954, 0.0958, 0.8028], ["Dy", 0.6277, 0.9666, 0.7352], ["O", 0.0634, 0.4235, 0.698], ["Si", 0.4617, 0.8025, 0.9504], ["O", 0.4894, 0.1386, 0.9102], ["O", 0.6505, 0.6967, 0.8848], ["O", 0.7658, 0.5703, 0.8549], ["O", 0.1861, 0.0882, 0.74], ["O", 0.4635, 0.749, 0.7102], ["Dy", 0.6315, 0.0995, 0.9331], ["Si", 0.6762, 0.1047, 0.6637], ["Si", 0.3103, 0.2328, 0.7268], ["O", 0.7384, 0.219, 0.8393], ["O", 0.268, 0.7396, 0.8743], ["Si", 0.546, 0.6396, 0.8132], ["O", 0.8468, 0.5421, 0.7007], ["Si", 0.1823, 0.6992, 0.6524], ["O", 0.2928, 0.1212, 0.639], ["O", 0.2815, 0.5422, 0.746], ["O", 0.6461, 0.2831, 0.9587], ["Si", 0.8973, 0.7971, 0.7455], ["O", 0.9638, 0.1603, 0.8491], ["O", 0.7056, 0.5206, 0.9117], ["O", 0.7022, 0.0586, 0.8933], ["O", 0.0335, 0.5161, 0.961], ["O", 0.877, 0.9235, 0.7312], ["O", 0.8477, 0.6235, 0.6402], ["O", 0.7518, 0.1945, 0.7446], ["O", 0.0402, 0.0505, 0.9581], ["Si", 0.9238, 0.0716, 0.9361], ["O", 0.2465, 0.752, 0.7396], ["Si", 0.2951, 0.5026, 0.7787], ["O", 0.2504, 0.3262, 0.7115], ["Dy", 0.4677, 0.3191, 0.664], ["O", 0.9269, 0.2018, 0.7873], ["O", 0.24, 0.3036, 0.8529], ["Si", 0.7274, 0.5883, 0.7071], ["O", 0.4614, 0.5558, 0.7839], ["O", 0.1747, 0.7251, 0.6851], ["O", 0.0153, 0.9725, 0.6365], ["O", 0.3776, 0.1791, 0.7017], ["O", 0.9639, 0.437, 0.7606], ["Dy", 0.8682, 0.2418, 0.8747], ["Dy", 0.8836, 0.9493, 0.6803], ["O", 0.4761, 0.8366, 0.9171], ["Si", 0.5848, 0.1214, 0.8257], ["O", 0.314, 0.6643, 0.9613], ["Dy", 0.5308, 0.703, 0.6687], ["O", 0.0772, 0.4606, 0.8618], ["O", 0.317, 0.1703, 0.9593], ["O", 0.3253, 0.703, 0.6403], ["O", 0.8212, 0.9203, 0.9239], ["O", 0.8425, 0.1307, 0.9576], ["O", 0.4756, 0.0251, 0.7272], ["O", 0.2148, 0.3343, 0.785], ["O", 0.7003, 0.0021, 0.6859], ["O", 0.2573, 0.0551, 0.855], ["Dy", 0.337, 0.9668, 0.8847], ["O", 0.1154, 0.9528, 0.6827], ["Si", 0.1779, 0.0293, 0.9463], ["Si", 0.6655, 0.557, 0.8806], ["O", 0.7549, 0.6428, 0.7405], ["O", 0.0093, 0.9146, 0.84], ["O", 0.1684, 0.8955, 0.9619]]}, "definitions": "The barrier for holes is the channel's valence edge less the insulator's, and that for electrons is the insulator's conduction edge less the channel's. By our own rule, the glass's valence edge passes over one filled level for every 20 anions, which in oxides usually puts it 0.2 to 0.7 eV under the highest, and with nitrogen can put it further. Its conduction edge passes over up to as many empty levels that are spread over fewer than ten atoms.", "run_times": ["r²SCAN and HSE06 on the channel's crystal in our DFT code (4 atoms): 11 s on 16 vCPUs (Intel Xeon).", "melt, quench and vibrations of the glass with PET-MAD, 6 runs (110 atoms): 1,764 to 3,794 s each on 4 vCPUs (AMD EPYC).", "r²SCAN relaxation of the glass in our DFT code, 6 runs (110 atoms): 126 to 556 s each on 16 vCPUs (AMD EPYC, Intel Xeon).", "levels of the glass in our DFT code, once with HSE06 and twice with dielectric-dependent PBE0, 6 runs (110 atoms): 210 to 660 s each on 16 vCPUs (AMD EPYC, Intel Xeon).", "melt and quench of the insulator on the channel with PET-MAD, 10 runs (287 atoms): 1,273 to 1,642 s each on 16 vCPUs (AMD EPYC, Intel Xeon).", "r²SCAN relaxation of the stack in our DFT code, 10 runs (377 atoms): 651 to 1,443 s each on 16 vCPUs (Intel Xeon)."]}